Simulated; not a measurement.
{"formula": "TiAs2O7", "space_group": "C2/c", "property": "point defect", "of": {"defect": "interstitial Ti"}, "method": {"name": "HSE06 supercell at one k-point, with the atoms held where r²SCAN left them after a search in PBEsol, and corrected for its size", "program": "VASP 6.6.1, with our DFT code for the band gap and the permittivities, and pydefect 0.10.1 for the correction", "known_error": "This sort of defect wasn't checked systematically, but donors' levels deeper than 0.1 eV were 0.3 eV from measured ones on average, and anion vacancies' 0.5 eV."}, "notes": ["Charges from +4 to +2 were calculated, in a supercell of 80 atoms whose images lie 10.3 Å apart. There, at one mean-value k-point, away from Γ, VASP relaxed eight defect structures with PBEsol, and then, with r²SCAN, the best at each charge that the defect held. A relaxation stops, often at its first step in the second functional, once it is predicted to gain under 4 meV more in the first or 8 meV in the second, and that gain is counted. One that runs out of steps may have up to 50 meV left. The size correction (after Kumagai and Oba) uses a static permittivity of 14 to 21 by axis.", "Where Ti has a partly filled d or f shell, its levels are less sure, since its structures and spins come from semilocal functionals, and a hybrid too can misplace such a shell.", "Each charge's spin was chosen at a k-point that splits degenerate levels, and in PBEsol unless another came close there, so a higher one may be the true one. Only its likeliest places were calculated, so a lower one may have been missed. Only the nearest neighbours are listed, so longer bonds may be left out.", "In such a compound of Ti, HSE06's gap may be too wide as well as too narrow, and the levels' depths err with it.", "The remaining notes are on the crystal's structure and ground state.", "In a wide-gap oxide of Ti, V, Nb, Ta, Mo or W, the gap in r²SCAN is typically 0 to 15% below the measured edge of absorption, by our tests."], "caution": "Some of these results are doubtful; see the notes after them.", "values": {"host_band_gap_eV": 4.58, "stable_charges": null, "transition_levels": [{"charges": "+4/+3", "above_valence_band_eV": 2.1, "below_conduction_band_eV": 2.48}, {"charges": "+3/+2", "above_valence_band_eV": 3.9, "below_conduction_band_eV": 0.68}, {"charges": "+2/+1", "above_valence_band_eV": null, "below_conduction_band_eV": null}, {"charges": "+1/0", "above_valence_band_eV": null, "below_conduction_band_eV": null}]}, "structure": {"cell": {"a": 6.903, "b": 7.973, "c": 9.459, "beta": 103.96}, "sites": [["Ti", "4a", 0, 0, 0], ["As", "8f", 0.1945, 0.3664, 0.1988], ["O", "4e", 0, 0.4716, 0.25], ["O", "8f", 0.1059, 0.1817, 0.13], ["O", "8f", 0.1296, 0.1607, 0.6466], ["O", "8f", 0.2408, 0.0086, 0.9228]], "relaxed_in": "r²SCAN", "starting_structure": "a measured one from the Crystallography Open Database"}, "ground_state": {"method": "r²SCAN", "program": "our DFT code", "energy_above_hull_meV_per_atom": 0, "magnetic_order": "none"}, "notes_on_the_results": {"notes": ["VASP then ran HSE06 on three of the defect's structures and on the perfect cell, with the atoms held. Those are the states that were stable in r²SCAN or might become so, with any other spin that lay lowest in PBEsol but that neither of the two could hold, and the hybrid hasn't tested any other charge. The valence-band top is the perfect cell's highest level, moved by r²SCAN's step from its k-point to the true top, and the gap of 4.6 eV is HSE06's by our DFT code.", "As the Fermi level rises through the gap, the defect's charge seems to go from +4 to +3, then +2, then +1, then 0. (+4/+3) lies 2.10 eV above the valence-band top and 2.48 eV below the conduction-band bottom. (+3/+2) lies 3.90 eV above the valence-band top and 0.68 eV below the conduction-band bottom. (+2/+1) isn't settled: at a charge of +1, its electron might trap itself in so polar a crystal, and no distortion that would trap it was calculated. (+1/0) isn't settled: at a charge of +1, its electron might trap itself in so polar a crystal, and no distortion that would trap it was calculated. It isn't known whether the defect can turn negative.", "Counting from the valence-band top, the study from r²SCAN's energies, in the same gap, has (+4/+3) at 2.36 eV; (+3/+2) at 3.40 eV; (+2/+1) not settled; (+1/0) not settled. Not all of that study's levels are settled.", "At a charge of +4, it has 6 O at 1.93 to 2.01 Å. At a charge of +3, with one unpaired electron and 85% of the atoms' spin on one Ti, it has 6 O at 1.98 to 2.04 Å. At a charge of +2, it has 6 O at 1.79 to 2.18 Å.", "At a charge of +2, HSE06 leaves a force of 0.8 eV/Å, net of any in the perfect cell, on an atom, so that state might gain up to some tenths of an eV by relaxing.", "Another form of this crystal is 5 meV per atom lower, so this one may be unstable to a distortion that this supercell can't hold."]}, "run_times": {"this_property": ["Our DFT code, r²SCAN single point (20 atoms, 45 k-points): 10 s on 4 vCPUs (AMD EPYC).", "Our DFT code, HSE06 single point with band energies (20 atoms, 30 k-points, bands at 3 k-points): 74 s on 16 vCPUs (AMD EPYC).", "Our DFT code, r²SCAN single point with band energies (20 atoms, 75 k-points, bands at 4 k-points): 29 s on 4 vCPUs (AMD EPYC).", "Our DFT code, r²SCAN DFPT Γ-point phonons, permittivity and Born charges with their ground state (20 atoms, 45 k-points, further k-points of its own for the field's response): 58 s on 16 vCPUs (AMD EPYC).", "pydefect, finite-size charge corrections, 14 runs: 2 to 4 s each on 4 vCPUs (AMD EPYC), summing to 40 s.", "Its runs, timed or not, include those on the perfect crystal, and the semilocal search for the defect's structures."]}}